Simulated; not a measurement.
{"formula": "LiEuF3", "space_group": "Pm-3m", "property": "refractive index and optical absorption", "method": {"name": "r²SCAN by independent particles, moved to HSE06's gap, without excitons, local fields, phonons or spin–orbit coupling", "program": "dft", "known_error": "We have no test on magnets, and in our tests on 54 other crystals with direct gaps over 1.2 eV, it missed the refractive index measured below the gap by 3% on average."}, "notes": ["The onsets share the error of HSE06's gap. In our tests on three rock-salt chalcogenides of divalent europium, HSE06's gap was 1 to 1.5 eV narrower than the measured one, and we have no test on its other compounds.", "The remaining notes are on the crystal's structure and ground state.", "r²SCAN can make the volume of a compound of divalent Eu 5% too small.", "r²SCAN puts europium's filled 4f states too high, so the real gap may be much wider than r²SCAN's.", "r²SCAN can choose the wrong magnetic order, or give one to a crystal that really has none."], "caution": "Some of these results are doubtful; see the notes after them.", "structure": {"cell": {"a": 3.819}, "sites": [["Li", "1a", 0, 0, 0], ["Eu", "1b", 0.5, 0.5, 0.5], ["F", "3d", 0.5, 0, 0]], "relaxed_in": "r²SCAN", "starting_structure": "a calculated one from the Open Quantum Materials Database"}, "values": {"refractive_index_at_long_wavelengths": 1.63, "electronic_permittivity": 2.67, "refractive_index_at_589_nm": 1.66, "abbe_number": 27, "onset_of_direct_absorption_at_1_per_μm_eV": 3.55, "onset_above_band_gap_eV": 0.02, "onset_of_direct_absorption_at_10_per_μm_eV": 4.89, "direct_absorption_at_589_nm_per_μm": 0, "efficiency_of_an_ideal_solar_cell_0.5_μm_thick_by_direct_absorption_percent": 1.1}, "ground_state": {"method": "r²SCAN", "program": "dft", "energy_above_hull_meV_per_atom": 36, "magnetic_order": "ferromagnetic"}, "notes_on_the_results": {"notes": ["Every transition is moved up by 2.42 eV, which makes the least direct gap 3.53 eV, as in HSE06. That is also its band gap.", "The transition across r²SCAN's least direct gap, at Γ, is weak: its Kane energy 2|p|²/m is 0.15 eV, as a mean over polarisations. Several states lie at each end, and the Kane energy is summed over those at one end. The first transition at that point whose mean Kane energy is 1 eV or more lies 2.96 eV higher.", "Up to 11 eV, the mean ε₂, smoothed by 0.1 eV, has peaks of 1.2 at 6.0 eV and 1.0 at 7.0 eV.", "The shift exceeds the gap that it corrects, so the strength of the absorption near the edge is uncertain. Where that absorption is strong, the index is uncertain too, even at long wavelengths. In a magnet one shift for all transitions is crude, and those within an ion's own shell, which colour many such crystals, are missing. r²SCAN misplaces the f levels of Eu, so the transitions from or to them are unreliable.", "The remaining notes are on the crystal's structure and ground state.", "The gap depends on the magnetic order: on the k-points of the final runs in r²SCAN, an order with opposed spins at +4.1 meV per Eu has a gap about 0.3 eV wider than the given order's."]}, "run_times": {"this_property": ["HSE06 single point (5 atoms, 128 k-points, spin-polarised): 5 s on 16 vCPUs (AMD EPYC).", "r²SCAN single point with independent-particle optics (5 atoms, 1,024 k-points, 50 bands, k·p interpolation between the k-points, spin-polarised): 40 s on 4 vCPUs (Intel Xeon).", "r²SCAN single point with independent-particle optics (5 atoms, 1,024 k-points, 1 k-point for the optics, 19 empty bands, spin-polarised): 21 s on 4 vCPUs (Intel Xeon).", "Together these used 5.4 vCPU-minutes."]}}